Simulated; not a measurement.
{"material": "amorphous Dy₀.₈Hf₀.₂O₁.₆ on monolayer WSe₂", "family": "amorphous insulators on monolayer channels", "design": {"channel": "WSe2", "host": "Dy", "guest": "Hf", "share": 0.2, "nitrogen": 0}, "what": "one periodic stack of amorphous Dy₀.₈Hf₀.₂O₁.₆ and monolayer WSe₂, with two interfaces", "formula": "Dy36Hf9W12H8O76Se24", "method": "A stack is periodic, with one perfect trigonal prismatic sheet of 12 formula units between the two faces of a film of the insulator. The film was melted and quenched alone by the learned potential PET-MAD, with every mass set to 25 u, and four hydrogens on each face, which extra anions balance (two H₂O in an oxide). Restraints kept it within 21 Å, the anions apart, and each hydrogen on an anion near its face. That potential, with D3's dispersion, laid the sheet on the film and set the stack's height. Then r²SCAN+rVV10 relaxed its atoms for up to about eight steps at Γ, and r²SCAN at one other k-point lined up the sheet and the film's middle by the potentials at their atoms. The insulator's edges are medians over 3 cells of the glass alone, which PET-MAD quenched and r²SCAN relaxed. They are from PBE0 with 1/ε∞ of exact exchange, in one snapshot of PET-MAD's zero-point and 300 K vibrations. The sheet is cut from the 2H crystal, as r²SCAN+rVV10 relaxes that. Its edges are the free sheet's in HSE06, each moved as spin–orbit coupling moves r²SCAN's. The code is our DFT code, but for the crystal, the spin–orbit shifts and the glass's ε∞, which are VASP's. VASP is version 6.6.1, in our patched build r9 for the channel, and its unpatched build for the permittivity. Stacks and cells of the glass are tested by their structures, with limits of our own, and those that fail are left out of the means. A stack fails if its film flew apart in the melt, if its film is polarised, if it holds a molecule of N₂, or if it partly crystallised. A cell of the glass fails for either of the last two reasons, and also counts as partly crystallised if neighbouring cations' bond-order vectors q₆ overlap by over 0.5 on average. One with a bond between two anions is also run in r²SCAN on 2×2×2 k-points, and fails unless it has a gap of at least 0.5 eV there. Any that fail several tests are counted under only one. The method's own check against measurements was made without these tests. A film counts as polarised if its ions' formal charges, such as −2 for O, add up to a dipole of over 15 e Å, or if its potential varies by over 1 eV with depth. That potential is r²SCAN's at the atoms, less the bulk glass's, averaged over each of six layers 3 Å deep, and without the part that the two surfaces share in the median of this design's films.", "check_against_measurements": {"summary": "This method failed its check, against 20 barriers for holes by photoemission on MoS₂ and WS₂ of one or more layers. A change of insulator was 1.31 eV off (root mean square), where 0.5 was allowed and predicting no change gives 1.28. The values were 1.0 eV off, and the worst, one each of TiO₂ and ZnO, 2.5 eV. Three changes of channel on silica were 0.95 eV off, against 0.57. Six conduction edges by internal photoemission were from 0.4 eV too low to 1.4 eV too high. These figures are from before hydrogen was tethered to the anions in the melt. The channel's gap, which the barrier for electrons subtracts, is unchecked, as are the density, the permittivity and the bonds.", "properties": {}}, "known_limit": "Where our DFT code holds a lanthanide's 4f shell in the core, it uses pslibrary's PAW files with an added f projector. That projector was set by agreement with VASP, so a repeat in VASP isn't wholly independent.", "caveats": ["A stack has a gap if r²SCAN gives it over 0.3 eV at its one k-point. The others are averaged in, and the mean is unsound if they are the majority.", "The learned potential treated Dy as Y. DFT has Dy with its 4f shell in the core, so the edges leave out any 4f levels.", "By our own rule, a cell is partly crystallised if its cations' strongest Bragg peak is over half a perfect crystal's. Glassy ones have 0.15 to 0.4 of it, and some lie between.", "The hybrid's gaps of these glasses can miss those of real films by about 2 eV either way. Silica's is 9.9 eV against a measured 8.9 (Afanas'ev and Stesmans, 2000).", "The quick quench leaves defects in some films, such as molecules of water, or silicon with under four anions."], "caution": "Some of these results are doubtful; see the notes after them.", "this_stack": {"electron_barrier_ev": 3.171, "hole_barrier_ev": 0.887, "r2scan_gap_at_one_k_point_ev": 1.799}, "mean_of_all_stacks": {"electron_barrier_ev": 2.931, "hole_barrier_ev": 1.126, "percent_with_a_gap": 100.0}, "stacks_in_the_mean": "11 of 16", "partly_crystallised": false, "strongest_bragg_peak_of_the_cations": 0.375, "closest_pair_across_without_hydrogen": {"atoms": "Se–O", "angstrom": 3.03}, "hydrogens_on_no_anion": 0, "oxygens_with_two_or_more_hydrogens": 1, "quench_ps": 15.0, "structure_from_learned_potential": {"lattice_angstrom": [[11.424, 0.0, 0.0], [-5.712, 9.894, 0.0], [0.0, 0.0, 23.754]], "sites_fractional": [["W", 0.1687, 0.6772, 0.067], ["Se", 0.8345, 0.3438, 0.9974], ["Se", 0.8321, 0.341, 0.1353], ["W", 0.3335, 0.0078, 0.0677], ["Se", 0.0017, 0.6761, 0.9973], ["Se", 0.0025, 0.6756, 0.1378], ["W", 0.1675, 0.176, 0.0672], ["Se", 0.8351, 0.8419, 0.9974], ["Se", 0.8345, 0.8424, 0.1374], ["W", 0.3358, 0.509, 0.0663], ["Se", 0.0019, 0.1753, 0.9967], ["Se", 0.0014, 0.1768, 0.1374], ["W", 0.5014, 0.8436, 0.0668], ["Se", 0.1678, 0.5095, 0.9966], ["Se", 0.1709, 0.5101, 0.1356], ["W", 0.5004, 0.3414, 0.0681], ["Se", 0.1674, 0.0086, 0.9973], ["Se", 0.1676, 0.0093, 0.1367], ["W", 0.6683, 0.6758, 0.0675], ["Se", 0.3356, 0.3417, 0.9972], ["Se", 0.3335, 0.3426, 0.1373], ["W", 0.8358, 0.0096, 0.0673], ["Se", 0.5026, 0.6769, 0.9972], ["Se", 0.5005, 0.6763, 0.1362], ["W", 0.6663, 0.174, 0.0669], ["Se", 0.3344, 0.843, 0.9966], ["Se", 0.3352, 0.8425, 0.1375], ["W", 0.8356, 0.5111, 0.0676], ["Se", 0.4987, 0.1738, 0.9988], ["Se", 0.5008, 0.1746, 0.138], ["W", 0.0012, 0.8416, 0.0675], ["Se", 0.6683, 0.5075, 0.9984], ["Se", 0.6672, 0.5088, 0.1379], ["W", 0.0019, 0.3417, 0.0665], ["Se", 0.6702, 0.01, 0.9975], ["Se", 0.6679, 0.009, 0.1371], ["O", 0.1439, 0.3794, 0.5709], ["Dy", 0.6961, 0.8524, 0.7874], ["Dy", 0.249, 0.1303, 0.3412], ["O", 0.3113, 0.8152, 0.743], ["O", 0.5587, 0.9171, 0.8682], ["O", 0.0436, 0.6757, 0.3268], ["O", 0.9397, 0.7164, 0.6234], ["O", 0.6463, 0.0027, 0.7597], ["O", 0.0478, 0.9828, 0.5049], ["O", 0.198, 0.9479, 0.8339], ["Dy", 0.1251, 0.2217, 0.4983], ["O", 0.1803, 0.4533, 0.8382], ["Dy", 0.3739, 0.9031, 0.5691], ["O", 0.56, 0.1404, 0.4379], ["O", 0.7441, 0.4062, 0.3854], ["Dy", 0.3151, 0.1503, 0.7926], ["Dy", 0.461, 0.6883, 0.6761], ["O", 0.3999, 0.0287, 0.3392], ["O", 0.2978, 0.2358, 0.5451], ["Dy", 0.7986, 0.6785, 0.6989], ["Dy", 0.4605, 0.4415, 0.5657], ["Dy", 0.9651, 0.568, 0.5622], ["O", 0.2535, 0.7622, 0.3967], ["O", 0.5333, 0.8732, 0.6169], ["Dy", 0.8822, 0.465, 0.3073], ["Hf", 0.2411, 0.8302, 0.3213], ["O", 0.1484, 0.6744, 0.8418], ["Dy", 0.9293, 0.1643, 0.3529], ["O", 0.0115, 0.6087, 0.7388], ["Dy", 0.0091, 0.7564, 0.8134], ["Dy", 0.4872, 0.0292, 0.7132], ["Dy", 0.3894, 0.4934, 0.8336], ["O", 0.2695, 0.4662, 0.4711], ["Hf", 0.246, 0.5693, 0.5428], ["O", 0.0744, 0.9965, 0.6269], ["O", 0.1344, 0.9192, 0.2713], ["Hf", 0.5978, 0.2182, 0.3516], ["Hf", 0.9426, 0.8642, 0.5703], ["O", 0.2556, 0.2133, 0.4267], ["Dy", 0.2985, 0.1331, 0.6253], ["O", 0.7382, 0.1619, 0.3553], ["O", 0.9183, 0.7057, 0.5133], ["Hf", 0.5149, 0.3944, 0.6976], ["Dy", 0.4576, 0.9104, 0.4297], ["O", 0.0253, 0.8563, 0.7269], ["Dy", 0.1434, 0.3374, 0.6645], ["O", 0.4644, 0.3858, 0.7832], ["Dy", 0.1323, 0.7705, 0.6758], ["Dy", 0.158, 0.5391, 0.4102], ["O", 0.8647, 0.7256, 0.4036], ["O", 0.6255, 0.6754, 0.4854], ["O", 0.7909, 0.3955, 0.5105], ["O", 0.405, 0.7702, 0.5058], ["O", 0.124, 0.9223, 0.3722], ["O", 0.2511, 0.5573, 0.6782], ["O", 0.4467, 0.6616, 0.775], ["O", 0.8572, 0.9206, 0.3343], ["Dy", 0.7512, 0.0357, 0.638], ["Dy", 0.7059, 0.8043, 0.4078], ["O", 0.8018, 0.3591, 0.8061], ["O", 0.0345, 0.3598, 0.7422], ["Dy", 0.7447, 0.5269, 0.4572], ["Dy", 0.0887, 0.8397, 0.4553], ["O", 0.3408, 0.3485, 0.6502], ["Dy", 0.7667, 0.1878, 0.4716], ["O", 0.7761, 0.8697, 0.6987], ["Hf", 0.9868, 0.0104, 0.7134], ["O", 0.3228, 0.7332, 0.2817], ["O", 0.7846, 0.7009, 0.7902], ["Dy", 0.4114, 0.4411, 0.4125], ["Dy", 0.4022, 0.169, 0.4839], ["Dy", 0.0442, 0.2326, 0.814], ["O", 0.5273, 0.4014, 0.4784], ["O", 0.0264, 0.3953, 0.3479], ["O", 0.7067, 0.4613, 0.7255], ["O", 0.0985, 0.5694, 0.4922], ["O", 0.1903, 0.6929, 0.5904], ["O", 0.4589, 0.3095, 0.3475], ["O", 0.309, 0.5302, 0.3551], ["O", 0.5402, 0.8231, 0.3692], ["O", 0.9115, 0.014, 0.7915], ["O", 0.5787, 0.6068, 0.3585], ["O", 0.957, 0.1388, 0.6632], ["Dy", 0.5892, 0.4786, 0.2876], ["Dy", 0.1868, 0.4173, 0.2796], ["O", 0.6643, 0.3284, 0.2797], ["O", 0.6575, 0.8177, 0.2653], ["O", 0.2973, 0.9433, 0.4859], ["O", 0.8073, 0.6266, 0.2837], ["Hf", 0.4606, 0.6837, 0.3094], ["O", 0.4673, 0.0798, 0.8011], ["Dy", 0.6937, 0.4799, 0.8242], ["O", 0.3105, 0.9501, 0.6473], ["O", 0.5802, 0.5926, 0.6791], ["O", 0.9544, 0.1935, 0.4422], ["O", 0.5839, 0.3924, 0.616], ["O", 0.4231, 0.5204, 0.2585], ["O", 0.8934, 0.233, 0.8698], ["Dy", 0.193, 0.5829, 0.764], ["O", 0.8824, 0.5863, 0.8714], ["O", 0.7449, 0.133, 0.5578], ["O", 0.6835, 0.1782, 0.6725], ["Dy", 0.6807, 0.1485, 0.8364], ["O", 0.1589, 0.1771, 0.7409], ["O", 0.5744, 0.5626, 0.8803], ["O", 0.6139, 0.2891, 0.8805], ["O", 0.8854, 0.4265, 0.6275], ["Dy", 0.6838, 0.2769, 0.5923], ["O", 0.7741, 0.8733, 0.5763], ["Hf", 0.9389, 0.7898, 0.3273], ["O", 0.4633, 0.1278, 0.5663], ["O", 0.4378, 0.619, 0.5778], ["O", 0.1299, 0.2199, 0.3078], ["Hf", 0.5917, 0.7971, 0.5344], ["O", 0.0, 0.4119, 0.2442], ["O", 0.2422, 0.2494, 0.8578], ["O", 0.6587, 0.936, 0.4689], ["Dy", 0.8581, 0.3839, 0.7161], ["Dy", 0.9727, 0.4603, 0.8686], ["Dy", 0.338, 0.8709, 0.8335], ["O", 0.4183, 0.1849, 0.7057], ["H", 0.1346, 0.9224, 0.2306], ["H", 0.978, 0.4049, 0.2049], ["H", 0.7426, 0.8664, 0.2914], ["H", 0.6866, 0.8011, 0.2295], ["H", 0.6254, 0.6175, 0.9115], ["H", 0.2298, 0.2203, 0.8964], ["H", 0.5415, 0.2612, 0.907], ["H", 0.5654, 0.8974, 0.9071]]}, "structure_after_r2scan": {"lattice_angstrom": [[11.424, 0.0, 0.0], [-5.712, 9.894, 0.0], [0.0, 0.0, 23.754]], "sites_fractional": [["W", 0.1492, 0.6838, 0.0646], ["Se", 0.8166, 0.3511, 0.9943], ["Se", 0.8145, 0.3484, 0.1344], ["W", 0.315, 0.0147, 0.0653], ["Se", 0.9825, 0.6829, 0.9942], ["Se", 0.9843, 0.6835, 0.1362], ["W", 0.149, 0.1831, 0.0646], ["Se", 0.8156, 0.8483, 0.9942], ["Se", 0.8157, 0.8493, 0.1346], ["W", 0.317, 0.5164, 0.064], ["Se", 0.9833, 0.1823, 0.9937], ["Se", 0.9825, 0.182, 0.1351], ["W", 0.4828, 0.8498, 0.0643], ["Se", 0.1486, 0.5164, 0.9939], ["Se", 0.1517, 0.5171, 0.1339], ["W", 0.4825, 0.349, 0.0659], ["Se", 0.1489, 0.0153, 0.9944], ["Se", 0.1486, 0.0163, 0.1347], ["W", 0.6484, 0.6815, 0.0648], ["Se", 0.3178, 0.3496, 0.9944], ["Se", 0.3146, 0.3498, 0.1353], ["W", 0.8164, 0.0167, 0.0643], ["Se", 0.4835, 0.6834, 0.9938], ["Se", 0.4818, 0.6828, 0.1347], ["W", 0.6486, 0.1825, 0.0647], ["Se", 0.3159, 0.8498, 0.9938], ["Se", 0.3163, 0.8487, 0.1354], ["W", 0.8178, 0.5177, 0.0656], ["Se", 0.4796, 0.181, 0.9962], ["Se", 0.4821, 0.1813, 0.136], ["W", 0.9824, 0.8481, 0.0649], ["Se", 0.6506, 0.514, 0.9957], ["Se", 0.6495, 0.5163, 0.1363], ["W", 0.9827, 0.3482, 0.0645], ["Se", 0.6501, 0.0178, 0.9941], ["Se", 0.6494, 0.0162, 0.1349], ["O", 0.1494, 0.3755, 0.5727], ["Dy", 0.7067, 0.8379, 0.7803], ["Dy", 0.2499, 0.1303, 0.3434], ["O", 0.3195, 0.8051, 0.7378], ["O", 0.594, 0.9176, 0.855], ["O", 0.0423, 0.6748, 0.325], ["O", 0.9537, 0.7226, 0.6229], ["O", 0.6213, 0.9358, 0.73], ["O", 0.0507, 0.9824, 0.5056], ["O", 0.224, 0.9436, 0.8315], ["Dy", 0.1294, 0.2219, 0.4999], ["O", 0.1808, 0.4408, 0.8427], ["Dy", 0.3763, 0.9039, 0.5685], ["O", 0.5664, 0.1408, 0.439], ["O", 0.743, 0.4111, 0.3853], ["Dy", 0.3271, 0.145, 0.7899], ["Dy", 0.4631, 0.7023, 0.6827], ["O", 0.4019, 0.0255, 0.3429], ["O", 0.3031, 0.2363, 0.5465], ["Dy", 0.8146, 0.6723, 0.6988], ["Dy", 0.4663, 0.4433, 0.5657], ["Dy", 0.9688, 0.5691, 0.5623], ["O", 0.2491, 0.7609, 0.399], ["O", 0.5331, 0.8741, 0.6129], ["Dy", 0.882, 0.4584, 0.3095], ["Hf", 0.2401, 0.828, 0.3229], ["O", 0.1639, 0.6714, 0.8419], ["Dy", 0.9322, 0.1673, 0.3549], ["O", 0.0156, 0.605, 0.7421], ["Dy", 0.0279, 0.7545, 0.8127], ["Dy", 0.4917, 0.0249, 0.7071], ["Dy", 0.3919, 0.4823, 0.8381], ["O", 0.2748, 0.4644, 0.4739], ["Hf", 0.251, 0.5677, 0.5461], ["O", 0.079, 0.0043, 0.6258], ["O", 0.1423, 0.9249, 0.2722], ["Hf", 0.5987, 0.2178, 0.353], ["Hf", 0.945, 0.8653, 0.5713], ["O", 0.2588, 0.2124, 0.4288], ["Dy", 0.3032, 0.135, 0.6268], ["O", 0.7479, 0.1752, 0.3508], ["O", 0.9195, 0.7055, 0.5139], ["Hf", 0.5221, 0.4032, 0.7], ["Dy", 0.4576, 0.9102, 0.4305], ["O", 0.044, 0.8568, 0.7268], ["Dy", 0.1506, 0.3358, 0.6649], ["O", 0.4716, 0.3803, 0.7867], ["Dy", 0.1422, 0.7586, 0.6758], ["Dy", 0.1648, 0.5404, 0.4135], ["O", 0.866, 0.7254, 0.4048], ["O", 0.6238, 0.6717, 0.4865], ["O", 0.7912, 0.394, 0.5136], ["O", 0.4023, 0.7632, 0.5055], ["O", 0.1239, 0.921, 0.373], ["O", 0.2521, 0.5571, 0.678], ["O", 0.4234, 0.6434, 0.7819], ["O", 0.8567, 0.9204, 0.3362], ["Dy", 0.7519, 0.0251, 0.6439], ["Dy", 0.7068, 0.8042, 0.41], ["O", 0.812, 0.3594, 0.8092], ["O", 0.0405, 0.3541, 0.7452], ["Dy", 0.7465, 0.5275, 0.4592], ["Dy", 0.0908, 0.8397, 0.4564], ["O", 0.3512, 0.3529, 0.6509], ["Dy", 0.7682, 0.1841, 0.4775], ["O", 0.805, 0.8634, 0.6928], ["Hf", 0.0004, 0.008, 0.7107], ["O", 0.3203, 0.7277, 0.2841], ["O", 0.8036, 0.7006, 0.7905], ["Dy", 0.4152, 0.4402, 0.4149], ["Dy", 0.4074, 0.1704, 0.4856], ["Dy", 0.0502, 0.2241, 0.8138], ["O", 0.5308, 0.3998, 0.4798], ["O", 0.0325, 0.4, 0.3503], ["O", 0.7122, 0.4563, 0.7283], ["O", 0.0995, 0.5598, 0.4956], ["O", 0.1955, 0.6937, 0.5904], ["O", 0.4599, 0.3079, 0.3499], ["O", 0.3131, 0.5288, 0.3579], ["O", 0.5423, 0.824, 0.3706], ["O", 0.9096, 0.0113, 0.7876], ["O", 0.5807, 0.6078, 0.3611], ["O", 0.9608, 0.1404, 0.6672], ["Dy", 0.5916, 0.4793, 0.2915], ["Dy", 0.1882, 0.4185, 0.2831], ["O", 0.6642, 0.3292, 0.2805], ["O", 0.6582, 0.8181, 0.2676], ["O", 0.3015, 0.9453, 0.4867], ["O", 0.8064, 0.6298, 0.2837], ["Hf", 0.4622, 0.6831, 0.3115], ["O", 0.4909, 0.0737, 0.7962], ["Dy", 0.7062, 0.4835, 0.8241], ["O", 0.3104, 0.9485, 0.6469], ["O", 0.5861, 0.6062, 0.6975], ["O", 0.9552, 0.1929, 0.4443], ["O", 0.6036, 0.4185, 0.6188], ["O", 0.4253, 0.5215, 0.2596], ["O", 0.9008, 0.2302, 0.8722], ["Dy", 0.1976, 0.5702, 0.7665], ["O", 0.8957, 0.5855, 0.8733], ["O", 0.7487, 0.1355, 0.5634], ["O", 0.6963, 0.1823, 0.6776], ["Dy", 0.6917, 0.1587, 0.8423], ["O", 0.1714, 0.1748, 0.7411], ["O", 0.5893, 0.5748, 0.8778], ["O", 0.6156, 0.284, 0.8831], ["O", 0.891, 0.4357, 0.631], ["Dy", 0.6901, 0.2811, 0.5969], ["O", 0.7763, 0.8742, 0.5754], ["Hf", 0.9391, 0.789, 0.3286], ["O", 0.4693, 0.1334, 0.5694], ["O", 0.4431, 0.6192, 0.5819], ["O", 0.1326, 0.2217, 0.3104], ["Hf", 0.5906, 0.7954, 0.5364], ["O", 0.992, 0.3897, 0.2457], ["O", 0.2453, 0.2336, 0.8569], ["O", 0.6575, 0.9372, 0.4713], ["Dy", 0.8646, 0.3799, 0.718], ["Dy", 0.9873, 0.4592, 0.8691], ["Dy", 0.3602, 0.8599, 0.8261], ["O", 0.4316, 0.1904, 0.7045], ["H", 0.1417, 0.9273, 0.2317], ["H", 0.9582, 0.3641, 0.208], ["H", 0.7439, 0.8682, 0.2942], ["H", 0.6876, 0.7874, 0.2355], ["H", 0.6578, 0.6458, 0.9003], ["H", 0.2268, 0.1911, 0.8934], ["H", 0.5255, 0.2428, 0.8984], ["H", 0.6067, 0.8885, 0.8914]]}, "definitions": "The barrier for holes is the channel's valence edge less the insulator's, and that for electrons is the insulator's conduction edge less the channel's. By our own rule, the glass's valence edge passes over one filled level for every 20 anions, which in oxides usually puts it 0.2 to 0.7 eV under the highest, and with nitrogen can put it further. Its conduction edge passes over up to as many empty levels that are spread over fewer than ten atoms.", "notes_on_the_results": {"caveats": ["The barriers rest on the dipoles of the film's faces, which the potential and the assumed amount of hydrogen set, and the standard errors leave that out. The potential feels no long-range field, and nothing keeps a film unpolarised. So a stack's barriers are for the film's middle, between faces whose own can differ by up to 1 eV in the stacks that count. An insulator that is grown on a sheet may meet it quite differently, and its screening of the sheet's gap isn't included."]}, "run_times": ["r²SCAN and HSE06 on the channel in our DFT code, 2 runs (3 to 12 atoms): 24 to 45 s each on 16 vCPUs (AMD EPYC, Intel Xeon).", "melt, quench and vibrations of the glass with PET-MAD, 6 runs (104 atoms): 1,430 to 1,929 s each on 4 vCPUs (AMD EPYC).", "r²SCAN relaxation of the glass in our DFT code, 6 runs (104 atoms): 166 to 786 s each on 16 vCPUs (AMD EPYC, Intel Xeon).", "levels of the glass in our DFT code, once with HSE06 and twice with dielectric-dependent PBE0, 6 runs (104 atoms): 301 to 602 s each on 16 vCPUs (AMD EPYC, Intel Xeon).", "melt and quench of the film with PET-MAD, 16 runs (129 atoms): 1,291 to 2,322 s each on 4 vCPUs (AMD EPYC, Intel Xeon).", "relaxation of the sheet on the film with PET-MAD and D3, 16 runs (165 atoms): 507 to 794 s each on 4 vCPUs (AMD EPYC).", "r²SCAN+rVV10 relaxation of the stack in our DFT code, 16 runs (165 atoms): 110 to 261 s each on 16 vCPUs (AMD EPYC, Intel Xeon)."]}